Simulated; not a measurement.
{"formula": "Ba4Zr3O10", "space_group": "I4/mmm", "property": "infrared spectrum", "method": {"name": "r²SCAN, from the harmonic vibrations at Γ and the Born charges", "program": "dft", "known_error": "In our tests of r²SCAN on 200 measured infrared and Raman lines of 41 crystals, half of the frequencies were within 1.6% and nine in ten within 7%, soft ones worst, but no intensity was compared with a measurement."}, "notes": ["By symmetry, the optical modes are 6A1g + B1g + 7Eg, seen in Raman spectra alone; 7A2u + 9Eu, seen in infrared spectra alone; and 2B2u, seen in neither.", "The lines are at their harmonic, transverse frequencies. Stability away from Γ wasn't calculated. Only some are described one by one, mostly the strongest. Intensities are areas, averaged over directions and for a mole of the formula as it's written. A relative one has the largest as 100, and is null where symmetry forbids the line. Brackets give the direction of the field that is absorbed. Only the main shares of the kinetic energy are given. A line with no motion named may still stretch bonds.", "The remaining notes are on the crystal's structure and ground state.", "The gap in r²SCAN is typically 20 to 30% too narrow, by our tests."], "caution": "Some of these results are doubtful; see the notes after them.", "structure": {"cell": {"a": 4.204, "c": 30.258}, "sites": [["Ba", "4e", 0, 0, 0.2963], ["Ba", "4e", 0, 0, 0.4311], ["Zr", "2a", 0, 0, 0], ["Zr", "4e", 0, 0, 0.1399], ["O", "4c", 0, 0.5, 0], ["O", "4e", 0, 0, 0.0695], ["O", "4e", 0, 0, 0.2089], ["O", "8g", 0, 0.5, 0.139]], "relaxed_in": "r²SCAN", "starting_structure": "a calculated one from the Alexandria database"}, "values": {"infrared_active_lines": 16, "strongest_line_cm-1": 500, "its_intensity_km_per_mol": 4369, "total_intensity_km_per_mol": 21104, "highest_polar_longitudinal_frequency_cm-1": 685, "lines": [{"frequency_cm-1": 56, "symmetry": "Eg", "relative_intensity": null, "raman_active": true, "kinetic_energy": "Ba 69%, Zr 23%"}, {"frequency_cm-1": 106, "symmetry": "Eu (⊥ c)", "relative_intensity": 70, "raman_active": false, "kinetic_energy": "O 47%, Ba 39%"}, {"frequency_cm-1": 129, "symmetry": "A2u (∥ c)", "relative_intensity": 21, "raman_active": false, "kinetic_energy": "Ba 43%, O 33%, Zr 24%"}, {"frequency_cm-1": 178, "symmetry": "Eu (⊥ c)", "relative_intensity": 20, "raman_active": false, "kinetic_energy": "O 74%, Zr 22%"}, {"frequency_cm-1": 203, "symmetry": "Eu (⊥ c)", "relative_intensity": 76, "raman_active": false, "kinetic_energy": "O 61%, Zr 37%"}, {"frequency_cm-1": 214, "symmetry": "Eu (⊥ c)", "relative_intensity": 44, "raman_active": false, "kinetic_energy": "O 73%, Zr 27%"}, {"frequency_cm-1": 265, "symmetry": "A2u (∥ c)", "relative_intensity": 88, "raman_active": false, "kinetic_energy": "O 51%, Zr 47%"}, {"frequency_cm-1": 458, "symmetry": "A2u (∥ c)", "relative_intensity": 42, "raman_active": false, "kinetic_energy": "O 98%", "motion": "stretches Zr–O"}, {"frequency_cm-1": 500, "symmetry": "Eu (⊥ c)", "relative_intensity": 100, "raman_active": false, "kinetic_energy": "O 99%", "motion": "stretches Zr–O"}, {"frequency_cm-1": 697, "symmetry": "A1g", "relative_intensity": null, "raman_active": true, "kinetic_energy": "O 97%", "motion": "stretches Zr–O"}], "all_absorbing_lines_cm-1": [64, 106, 116, 124, 129, 178, 203, 206, 214, 223, 265, 426, 458, 489, 500, 655], "their_relative_intensities": [0, 70, 0, 1, 21, 20, 76, 5, 44, 11, 88, 0, 42, 0, 100, 3]}, "ground_state": {"method": "r²SCAN", "program": "dft", "energy_above_hull_meV_per_atom": 0, "magnetic_order": "none"}, "notes_on_the_results": {"notes": ["The second strongest line, at 265 cm⁻¹, is 88% as strong as the strongest, so a small error could make them change places.", "The Born charges, as means over directions and each element's atoms, are 2.70 for Ba, 5.83 for Zr and −2.83 for O."]}, "run_times": {"this_property": ["r²SCAN DFPT Γ-point phonons, permittivity and Born charges with their ground state (17 atoms, 49 k-points, 128-point k-mesh for the field's response in a reduced basis): 6.0 min on 16 vCPUs (AMD EPYC)."]}}